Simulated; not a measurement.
{"formula": "CsCr(PO4)2", "space_group": "C2/m", "property": "magnetic ground state among collinear orders", "method": {"name": "r²SCAN+U (U = 1 eV on Cr)", "program": "dft", "known_error": "On oxides and halides with a U in our tests, it told rightly whether a magnet has a net moment or is an antiferromagnet in 158 of 184, missed measured ordered moments by 0.3 μB on average, and gave an order to 10 of 11 that really have none. Its competing phases and elements may have used any of our builds. Put on one zero, their energies agreed within 0.13 meV per atom in nine of ten, but about one magnetic run in fifty ended in another state."}, "notes": ["The moments are spins alone, and a site's is that within a sphere whose radius is about 0.4 of its atom's shortest bond.", "A label such as O1 counts that element's sites, in the structure's order.", "The polarisation is averaged over about 0.1 eV."], "caution": "Some of these results are doubtful; see the notes after them.", "values": {"magnetic_order": "ferromagnetic", "kind_of_order_is_decided_in_this_method": false, "net_moment_μB_per_formula_unit": 1.0, "magnetisation_T": 0.064, "site_moments_μB": {"Cr": 1.54, "O1": -0.09, "O2": -0.08, "O3": -0.1}, "spin_polarisation_at_fermi_level_percent": 100, "whole_band_gap_of_the_insulating_spin_eV": 2.69, "list_of_orders": [{"order": "parallel spins", "energy_meV_per_magnetic_atom": 0}, {"order": "spins opposed in none of the Cr–Cr pairs at 4.79 Å, none at 5.12 Å and all at 8.77 Å", "energy_meV_per_magnetic_atom": 0.3}, {"order": "spins opposed in half of the Cr–Cr pairs at 4.79 Å, none at 5.12 Å and none at 8.77 Å", "energy_meV_per_magnetic_atom": 37}, {"order": "spins opposed in all of the Cr–Cr pairs at 4.79 Å, none at 5.12 Å and none at 8.77 Å", "energy_meV_per_magnetic_atom": 66}]}, "structure": {"cell": {"a": 8.085, "b": 5.123, "c": 8.772, "beta": 95.56}, "sites": [["Cs", "2a", 0, 0, 0], ["Cr", "2c", 0, 0, 0.5], ["P", "4i", 0.3714, 0, 0.6748], ["O", "4i", 0.2288, 0, 0.5432], ["O", "4i", 0.3197, 0, 0.8333], ["O", "8j", 0.0183, 0.2578, 0.3498]], "relaxed_in": "r²SCAN+U (U = 1 eV on Cr)", "starting_structure": "a calculated one from the Alexandria database"}, "ground_state": {"method": "r²SCAN+U", "program": "dft", "energy_above_hull_meV_per_atom": 99}, "notes_on_the_results": {"notes": ["By their coarse meshes of k-points, the list's energies can be several meV off.", "The magnetic order is undecided, since the lowest states are too close to rank with confidence. The values are for one of them.", "This is the lowest state found from 12 collinear starts. The list's distances and energies, per Cr, are from rougher runs with fewer k-points, on the structure relaxed from parallel spins. The list leaves out further states, from +67 up.", "The electrons with a U may settle in several states, and this is the lowest that a search found in this cell.", "It is a half-metal, with its gap in the minority spin.", "The crystal comes out as a metal with its U, which suits insulators: a U favours moments, and an order of charges or orbitals that would open a gap can be missed."]}}